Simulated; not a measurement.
{"formula": "Tl2LaPuS4", "space_group": "P2/m", "property": "effective masses", "method": {"name": "r²SCAN+rVV10 without spin–orbit coupling or phonons, as the bare bands' conductivity masses, averaged over each edge's carriers at 300 K", "program": "The DFT code and BoltzTraP2 26.3.1"}, "notes": ["A carrier's mass is the harmonic mean over directions.", "The distance to the next band is the least at one k-point, among the states within 0.1 eV of the edge.", "The moments are held in their order, which a real crystal may have lost at 300 K. Another order, even of nearly the same energy, can halve or double a heavy mass.", "In reality an actinide's 5f bands are much changed by spin–orbit coupling and by correlation, which are left out, so the figures for any edge that is made of them are only a rough guide.", "The remaining notes are on the crystal's structure and ground state.", "A partly filled 5f shell has several states in r²SCAN, and a calculation can end in one that is up to 0.1 eV per atom above the lowest, with another gap and another ranking of the magnetic orders.", "r²SCAN puts the filled 5f levels of plutonium too high and the empty ones too low, so the real gap may be much wider than r²SCAN's.", "With spin–orbit coupling a gap in r²SCAN+rVV10 is usually too narrow, so it needn't be nearer the real one than the gap without.", "r²SCAN+rVV10 can choose the wrong magnetic order, or give one to a crystal that really has none."], "caution": "Some of these results are doubtful; see the notes after them.", "values": {"electron_mass_mₑ": 7.7, "electron_masses_by_direction_mₑ": {"at 2° from a": 4.0, "along b": 9.9, "at 2° from the normal to the ab plane": 28}, "electron_density_of_states_mass_mₑ": 6.4, "effective_density_of_conduction_states_at_300_K_per_cm3": 4.1e+20, "distance_to_the_next_conduction_band_of_its_spin_eV": 0.08, "hole_mass_mₑ": 18, "hole_masses_by_direction_mₑ": {"at 12° from a": 12, "along b": 19, "at 12° from the normal to the ab plane": 38}, "hole_density_of_states_mass_mₑ": 7.5, "effective_density_of_valence_states_at_300_K_per_cm3": 5.2e+20, "distance_to_the_next_valence_band_of_its_spin_eV": 0.0}, "structure": {"cell": {"a": 7.222, "b": 4.198, "c": 7.753, "beta": 108.28}, "sites": [["Tl", "1a", 0, 0, 0], ["Tl", "1e", 0.5, 0.5, 0], ["La", "1f", 0, 0.5, 0.5], ["Pu", "1g", 0.5, 0, 0.5], ["S", "2m", 0.2433, 0, 0.7069], ["S", "2n", 0.2732, 0.5, 0.2967]], "relaxed_in": "r²SCAN+rVV10", "starting_structure": "a calculated one from the Alexandria database"}, "ground_state": {"method": "r²SCAN+rVV10", "program": "dft", "energy_above_hull_meV_per_atom": 9, "magnetic_order": "antiferromagnetic"}, "notes_on_the_results": {"notes": ["The gap of these bands, 0.90 eV, is well under HSE06's, 2.45, so their edges may be other states than the real ones, or have other shapes.", "The magnetic cell is twice as large as the crystal's primitive cell. That folds the bands, so the next band can be the same one, brought from another wavevector.", "The remaining notes are on the crystal's structure and ground state.", "The ground state's moments on plutonium are the spins alone, without the orbital moments that spin–orbit coupling brings. The real moments on plutonium, and their order, may be quite different, or they may vanish."], "on_the_method": {"known_error": "We have no test on magnets or on bands as narrow as its electrons' and holes', whose masses depend strongly on the functional, and whose real carriers often hop as small polarons."}}, "run_times": {"this_property": ["r²SCAN+rVV10 single point with band energies, 4 runs (16 atoms, 105 k-points, spin-polarised): from 96 s (bands at 249 k-points) to 3.5 min (bands at 320 k-points) on 16 vCPUs, summing to 12 min.", "BoltzTraP2, band interpolation and Boltzmann transport (16 atoms, 12 bands, 249 irreducible k-points): 4 s on 4 vCPUs (AMD EPYC).", "Together these used 3.1 vCPU-hours."]}}